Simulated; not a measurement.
{"formula": "Mg3Pd7As4", "space_group": "C2/m", "property": "plasma frequency and Fermi velocity", "method": {"name": "r²SCAN", "program": "The DFT code and BoltzTraP2 26.3.1", "known_error": "In our tests on 28 metals, its plasma frequencies missed the measured ones by 13% in the median and were mostly too high, most of all in the magnets Fe and FeSn, at 1.7 and 2.6 times the measured."}, "notes": ["BoltzTraP2 interpolated the bands from 5561 irreducible k-points. The sums over the Fermi surface are at 300 K, without spin–orbit coupling. The plasma frequency is Drude's, unscreened. All electrons are taken to have one mean free path λ, which isn't calculated. Correlations that make electrons heavier are left out."], "structure": {"cell": {"a": 14.281, "b": 4.2, "c": 8.513, "beta": 114.3}, "sites": [["Mg", "2a", 0, 0, 0], ["Mg", "4i", 0.3616, 0, 0.3771], ["Pd", "2c", 0, 0, 0.5], ["Pd", "4i", 0.1424, 0, 0.8538], ["Pd", "4i", 0.2693, 0, 0.6405], ["Pd", "4i", 0.4934, 0, 0.7618], ["As", "4i", 0.1168, 0, 0.3539], ["As", "4i", 0.3335, 0, 0.9661]], "relaxed_in": "r²SCAN", "starting_structure": "a calculated one from the Alexandria database"}, "values": {"plasma_frequency_eV": 3.34, "rms_fermi_velocity_1e5_m_per_s": 4.51, "resistivity_times_mean_free_path_1e-16_ohm_m2": 22.0, "lowest_plasma_frequency_eV": 2.18, "highest_plasma_frequency_eV": 4.08, "resistivity_times_mean_free_path_along_best_axis_1e-16_ohm_m2": 15.3, "resistivity_times_mean_free_path_along_worst_axis_1e-16_ohm_m2": 42.8}, "ground_state": {"method": "r²SCAN", "program": "dft", "energy_above_hull_meV_per_atom": 43, "magnetic_order": "none"}, "notes_on_the_results": {"notes": ["The plasma frequency is 4.08 eV along b, 3.47 at 18° from [101] and 2.18 at 13° from [10−1], with a root mean square of 3.34. On their own k-mesh, these sums have 0.35 states per eV and atom at the Fermi level.", "The resistivity times λ is 15.3 × 10⁻¹⁶ Ω m² along b, 20.8 at 19° from [101] and 42.8 at 11° from [10−1], with a harmonic mean of 22.0."]}, "run_times": {"this_property": ["r²SCAN single point with band energies, 15 runs (14 atoms, 200 k-points): from 18 s (bands at 112 k-points) to 75 s (bands at 927 k-points) on 16 vCPUs, summing to 9.8 min.", "BoltzTraP2, band interpolation and Boltzmann transport, 4 runs (14 atoms, 6 bands): from 4 s (112 irreducible k-points) to 20 s (1,986 irreducible k-points) on 4 vCPUs (AMD EPYC), summing to 33 s.", "BoltzTraP2, band interpolation and Boltzmann transport (14 atoms, 6 bands, 5,561 irreducible k-points): 65 s on 32 vCPUs (AMD EPYC).", "Together these used 3.2 vCPU-hours."]}}